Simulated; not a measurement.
{"formula": "Hf2V4Ga3N3", "space_group": "C2/c", "property": "relaxed structure and formation energy", "method": {"name": "r²SCAN", "program": "dft", "known_error": "On magnetic metals in our tests, it missed measured formation enthalpies by 0.08 eV per atom and volumes by 2% on average. Its competing phases and elements may have used any of our builds. Put on one zero, their energies agreed within 0.13 meV per atom in nine of ten, but about one magnetic run in fifty ended in another state."}, "notes": ["A learned potential took the relaxation's first steps, and DFT finished it. No distortion of lower symmetry was looked for, except any that an order of spins or orbitals brings, so the crystal may be unstable against one.", "The values with spin–orbit coupling rest on a further run, with no atom moved and the spins started along c. All the others leave it out.", "The hull is built from a list of measured and predicted phases of these elements, in the same method. Most of those were relaxed by a learned potential and then loosely by DFT, which in a few left the potential's cell as it was.", "In our tests the cohesive energies of 22 transition metals missed by 0.4 eV per atom on average, and a compound carries its elements' errors in proportion.", "The states at the Fermi level are averaged over about 0.1 eV.", "A label such as V1 counts that element's sites, in the structure's order.", "Our list of phases has no other structure of this formula, so none was compared."], "caution": "Some of these results are doubtful; see the notes after them.", "structure": {"cell": {"a": 9.081, "b": 5.259, "c": 13.169, "beta": 103.22}, "sites": [["Hf", "8f", 0.0465, 0.0825, 0.8915], ["V", "8f", 0.11, 0.4196, 0.0774], ["V", "8f", 0.2225, 0.4166, 0.4226], ["Ga", "4e", 0, 0.4706, 0.25], ["Ga", "8f", 0.2233, 0.1406, 0.2501], ["N", "4c", 0.25, 0.25, 0], ["N", "8f", 0.0799, 0.2399, 0.4998]], "relaxed_in": "r²SCAN", "before_relaxation": {"source": "a calculated one from the Open Quantum Materials Database", "space_group": "C2/c", "cell": {"a": 9.05, "b": 5.253, "c": 13.099, "beta": 103.37}, "sites": [["Hf", "8f", 0.0453, 0.0822, 0.8893], ["V", "8f", 0.1098, 0.421, 0.0753], ["V", "8f", 0.222, 0.4169, 0.4245], ["Ga", "4e", 0, 0.4594, 0.25], ["Ga", "8f", 0.2287, 0.1461, 0.2498], ["N", "4c", 0.25, 0.25, 0], ["N", "8f", 0.0796, 0.2387, 0.4999]]}}, "values": {"formation_energy_eV_per_atom": -1.042, "energy_above_hull_meV_per_atom": 0, "cohesive_energy_eV_per_atom": 5.57, "band_gap_eV": 0.0, "states_at_fermi_level_per_eV_per_atom": 0.41, "unenhanced_sommerfeld_coefficient_mJ_per_K2_per_mol_of_atoms": 0.97, "density_g_per_cm3": 8.81, "volume_Å3_per_atom": 12.76, "magnetic_order": "antiferromagnetic", "kind_of_order_is_decided_in_this_method": true, "net_moment_μB_per_formula_unit": 0.0, "formation_energy_with_spin_orbit_eV_per_atom": -1.041, "band_gap_with_spin_orbit_eV": 0.0, "states_at_fermi_level_with_spin_orbit_per_eV_per_atom": 0.41, "dimensions_of_bonding": 3, "is_polar": false, "nearest_neighbours_Å": {"V–N": 2.01, "Hf–N": 2.19, "Ga–Ga": 2.67}, "neighbours": {"Hf": "3 N (2 at 2.19 and 1 at 2.24 Å), 3 Ga (1 at 2.96 and 2 at 2.97 Å), 8 V at 2.97 to 3.07 Å and 2 Hf at 3.28 and 3.63 Å [3 more Ga at 3.42 to 3.43 Å]", "V1 and V2": "3 N at 2.01 to 2.05 Å, 5 V (2 at 2.63 to 2.65 and 3 at 3.02 to 3.05 Å), 3 Ga at 2.69 to 2.70 Å and 4 Hf at 2.97 to 3.07 Å", "Ga1 and Ga2": "4 Ga at 2.67 Å, 4 V at 2.69 to 2.70 Å and 2 Hf at 2.96 to 2.97 Å", "N1 and N2": "4 V at 2.01 to 2.05 Å and 2 Hf at 2.19 to 2.24 Å [NV₄Hf₂ octahedron, angles 80 to 99°]"}, "lowest_mixture_of_other_formulas": [{"formula": "HfN", "space_group": "P6_3/mmc", "share_of_atoms": 0.333, "formation_energy_eV_per_atom": -1.918, "structure_is_from": "OQMD"}, {"formula": "V2N", "space_group": "P-31m", "share_of_atoms": 0.25, "formation_energy_eV_per_atom": -1.094, "structure_is_from": "the Materials Project"}, {"formula": "VGa", "space_group": "P4/mmm", "share_of_atoms": 0.222, "formation_energy_eV_per_atom": -0.301, "structure_is_by_analogy": true}, {"formula": "V2Ga5", "space_group": "P4/mbm", "share_of_atoms": 0.194, "formation_energy_eV_per_atom": -0.305, "structure_is_from": "the Materials Project"}], "energy_above_that_mixture_meV_per_atom": -3}, "notes_on_the_results": {"notes": ["Through its 3 N, Hf shares edges with 1 Hf and 2 V, and corners with 1 Hf (Hf–N–Hf 180°) and 8 V. Through its 3 N, each V shares edges with 1 Hf and 2 V, and corners with 4 Hf and 5 V (V–N–V 96 to 180°). That count leaves out Ga.", "The formation energy is relative to hcp Hf, bcc V, α-Ga and N₂ molecules.", "The HfN in the mixture lies 39 meV per atom below a measured form, which is in space group Fm-3m (COD 1539063).", "Only some starts reach its moments, and DFT often gives such a metal moments that the real one lacks, so this one's may not be real."]}, "run_times": {"relaxation_and_ground_state": ["The learned potential PET-OMat, first guess at the structure, which DFT may not use (24 atoms): 11 s on 4 vCPUs (AMD EPYC).", "r²SCAN single point (24 atoms, 36 k-points, spin-polarised): 51 s on 4 vCPUs (Intel Xeon).", "r²SCAN single point, 69 runs: from 10 s (24 atoms, 120 k-points, light settings) to 3.5 min (24 atoms, 120 k-points, spin-polarised, light settings) on 16 vCPUs, summing to 70 min.", "r²SCAN relaxation, 5 runs (24 atoms, spin-polarised): from 46 s to 2.2 min (both of those: 147 k-points, 7 steps) on 16 vCPUs, summing to 6.5 min.", "r²SCAN single point with band energies (24 atoms, 288 k-points, bands at 203 k-points, spin-polarised): 2.2 min on 16 vCPUs (AMD EPYC).", "r²SCAN single point with density of states (24 atoms, 72 k-points, 576-point k-mesh for the density of states, spin-polarised): 67 s on 16 vCPUs (AMD EPYC).", "r²SCAN+SOC single point with density of states (24 atoms, 72 k-points, 576-point k-mesh for the density of states): 3.7 min on 16 vCPUs (AMD EPYC).", "Together these used 22 vCPU-hours."]}}